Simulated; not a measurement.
{"formula": "RbAgAu2S2", "space_group": "C2/m", "property": "refractive index and optical absorption", "method": {"name": "r²SCAN+rVV10 by independent particles, moved to HSE06's gap, without excitons, local fields, phonons or spin–orbit coupling", "program": "dft", "known_error": "In our tests on 54 crystals with direct gaps over 1.2 eV, it missed the refractive index measured below the gap by 3% on average, while Abbe numbers were about a quarter too high, and absorption near the edge was often only half the measured."}, "notes": ["If p, d or f levels of Au form a band edge, spin–orbit coupling mixes them, which can shrink the spread between polarisations.", "The onsets share the error of HSE06's gap. In our tests on 80 compounds of Cu or Ag, HSE06 missed the measured gap by 0.35 eV on average, and was usually too narrow.", "Coordinates of k are in the reciprocal axes of the conventional cell.", "The remaining notes are on the crystal's structure and ground state.", "r²SCAN+rVV10 puts Cu's and Ag's filled d levels too high, so such a compound's gap is typically 0.6 to 1.1 eV too narrow, and can close.", "With spin–orbit coupling a gap in r²SCAN+rVV10 is usually too narrow, so it needn't be nearer the real one than the gap without."], "caution": "Some of these results are doubtful; see the notes after them.", "structure": {"cell": {"a": 9.888, "b": 6.291, "c": 5.092, "beta": 93.63}, "sites": [["Rb", "2a", 0, 0, 0], ["Ag", "2d", 0, 0.5, 0.5], ["Au", "4f", 0.25, 0.25, 0.5], ["S", "4i", 0.3256, 0, 0.8134]], "relaxed_in": "r²SCAN+rVV10", "starting_structure": "a guess, made by putting other elements into another crystal's structure, and relaxing or resizing it with learned potentials"}, "values": {"refractive_index_at_long_wavelengths": 2.43, "electronic_permittivity": 5.88, "refractive_index_at_589_nm": 2.64, "refractive_index_at_589_nm_by_polarisation": {"at 10° from c": 2.46, "nearly perpendicular to the bc plane": 2.64, "along b": 2.8}, "birefringence_at_long_wavelengths": 0.233, "birefringence_at_589_nm": 0.343, "abbe_number": null, "onset_of_direct_absorption_at_1_per_μm_eV": 2.6, "onset_above_band_gap_eV": 0.41, "onset_of_direct_absorption_at_10_per_μm_eV": 3.15, "direct_absorption_at_589_nm_per_μm": 0, "efficiency_of_an_ideal_solar_cell_0.5_μm_thick_by_direct_absorption_percent": 8.5}, "ground_state": {"method": "r²SCAN+rVV10", "program": "dft", "energy_above_hull_meV_per_atom": 5, "magnetic_order": "none"}, "notes_on_the_results": {"notes": ["Every transition is moved up by 0.59 eV, which makes the least direct gap 2.52 eV, as in HSE06. The band gap in HSE06 is 2.20 eV, and without phonons nothing is absorbed between the two.", "The transition across r²SCAN+rVV10's least direct gap, at the zone-boundary point k = (0, 0, 0.5), is allowed: its Kane energy 2|p|²/m is 1.65 eV, as a mean over polarisations.", "Some polarisation reaches 1 per μm at 2.53 eV, and at 3.06 eV all of them do, a spread of 0.53 eV. The first polarisation lies along b and the last at 12° from c, 90° apart.", "Up to 10 eV, the mean ε₂, smoothed by 0.1 eV, has peaks of 8.9 at 3.8 eV, 7.9 at 5.4 eV and 3.7 at 8.8 eV.", "The mean index rises by 0.2478 from 656 to 486 nm, for an Abbe number of 6.6, which doesn't count, since the crystal absorbs at or near those wavelengths.", "Sunlight (AM1.5G) offers 10.7 mA/cm² above the band gap of 2.20 eV, of which a film 500 nm thick on a mirror, with no reflection at its front, absorbs 4.9 by direct transitions. With only the radiative loss of a perfect absorber with that gap, a film's efficiency would be 8.5%. With so indirect a gap a real film also absorbs with a phonon's help, as silicon does, and could be far more efficient.", "Spin–orbit coupling, which is left out, narrows the least direct gap by 0.12 eV, and may move the onsets by as much."]}, "run_times": {"this_property": ["HSE06 single point with band energies (6 atoms, 60 k-points, bands at 2 k-points): 15 s on 16 vCPUs (AMD EPYC).", "r²SCAN+rVV10 single point with independent-particle optics (6 atoms, 96 k-points, 24-point k-mesh for the optics, 69 bands, k·p interpolation between the k-points): 27 s on 4 vCPUs (AMD EPYC).", "r²SCAN+rVV10 single point with independent-particle optics (6 atoms, 96 k-points, 1 k-point for the optics, 12 empty bands): 14 s on 4 vCPUs (Intel Xeon).", "Together these used 6.7 vCPU-minutes."]}}